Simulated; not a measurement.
{"material": "amorphous Al₀.₇Ga₀.₃O₁.₅ on Ge", "family": "amorphous insulators on silicon, germanium and other cubic channels", "design": {"channel": "Ge", "host": "Al", "guest": "Ga", "share": 0.3, "nitrogen": 0}, "what": "one periodic stack of amorphous Al₀.₇Ga₀.₃O₁.₅ and Ge(001), with two interfaces", "formula": "Al42Ga18Ge88O106", "method": "A stack is periodic, with two abrupt interfaces on Ge(001), and has no native oxide, interlayer, hydrogen or fixed charge. The insulator has just enough extra anions to take the electrons of the faces' cut bonds. The insulator was melted and quenched between the faces by the learned potential PET-MAD, with every mass set to 25 u, under restraints that keep the channel whole, its back bonds free of anions, the anions apart and the film unpolarised. Then r²SCAN relaxed it for up to about eight steps at one k-point, with the channel's inner planes held, and lined up the two sides by the potentials at their atoms. The insulator's edges are medians over 6 cells of the glass alone, which PET-MAD quenched and r²SCAN relaxed. They are from PBE0 with 1/ε∞ of exact exchange, in one snapshot of PET-MAD's zero-point and 300 K vibrations. The channel's edges are HSE06's at r²SCAN's lattice, with the valence edge raised as spin–orbit coupling raises r²SCAN's. The code is our DFT code, but for the channel's lattice and spin–orbit shift and the glass's ε∞, which are VASP's.", "check_against_measurements": {"summary": "This method failed its check, against internal photoemission from one group on 12 channels and photoemission from seven groups on silicon. Between channels, a change in the insulator's conduction edge over the channel's valence edge was 0.68 eV off (root mean square), where 0.5 was allowed and predicting no change gives 0.70. A change of insulator was 0.69 eV off for electrons, against 0.64, and 0.87 for holes, against 0.92. Without silica, both were about twice as far off as predicting no change. Against internal photoemission, the conduction edges of insulators other than silica lay 0.5 eV too low on silicon, on average, and 0.5 eV too high on germanium. Barriers for holes were 0.7 eV too high on average, and Al₂O₃'s and HfO₂'s on silicon 0.9 to 2.3 eV too high. Nine of the alloy channels weren't compared, SiGe among them. The channel's gap, which the barrier for electrons subtracts, is unchecked, as are the density, the permittivity and the bonds.", "properties": {}}, "caveats": ["The potential feels no long-range field, and it sets where the ions near the interface end up, and so the interface's dipole. Melting eight pairs again in r²SCAN moved their mean barriers by up to 0.7 eV, and the standard errors leave that out.", "A stack has a gap if r²SCAN gives it over 0.3 eV at its one k-point. The others are averaged in, and the mean is unsound if they are the majority.", "By our own rule, a cell is partly crystallised if its cations' strongest Bragg peak is over half a perfect crystal's. Glassy ones have 0.15 to 0.4 of it, and some lie between.", "The hybrid's gaps of these glasses can miss those of real films by about 2 eV either way. Silica's is 9.9 eV against a measured 8.9 (Afanas'ev and Stesmans, 2000)."], "against_photoemission": "This very pair wasn't compared. In the check's Al₂O₃ on Ge, the insulator's conduction edge over the channel's valence edge is 0.58 eV above one group's measured value, and the barrier for holes is 0.48 eV above what follows from that group's gap of the insulator. This design may miss by another amount.", "this_stack": {"electron_barrier_ev": 2.053, "hole_barrier_ev": 3.536, "r2scan_gap_at_one_k_point_ev": 0.564}, "mean_of_all_stacks": {"electron_barrier_ev": 1.728, "hole_barrier_ev": 3.863, "percent_with_a_gap": 100.0}, "partly_crystallised": false, "strongest_bragg_peak_of_the_cations": 0.246, "mean_atom_of_the_channel_faces": {"bonds_to_insulator_anions": 1.875, "bonds_to_insulator_cations": 0.125, "bonds_along_the_face": 0.125, "share_with_under_four_bonds": 0.062}, "largest_force_left_ev_angstrom": 0.087, "quench_ps": 13.8, "structure_from_learned_potential": {"lattice_angstrom": [[11.361, 0.0, 0.0], [0.0, 11.361, 0.0], [0.0, 0.0, 31.943]], "sites_fractional": [["Ge", 0.0027, 0.9807, 0.4487], ["Ge", 0.2857, 0.2686, 0.4485], ["Ge", 0.049, 0.5429, 0.4389], ["Ge", 0.2052, 0.7017, 0.4393], ["Ge", 0.5364, 0.039, 0.4458], ["Ge", 0.7534, 0.2405, 0.4382], ["Ge", 0.4652, 0.5168, 0.4545], ["Ge", 0.7625, 0.7987, 0.453], ["Ge", 0.1339, 0.3722, 0.4028], ["Ge", 0.3848, 0.1316, 0.4008], ["Ge", 0.1269, 0.8699, 0.3999], ["Ge", 0.3743, 0.6299, 0.3985], ["Ge", 0.6296, 0.3867, 0.4033], ["Ge", 0.8915, 0.1194, 0.3997], ["Ge", 0.6276, 0.8871, 0.4008], ["Ge", 0.8731, 0.6382, 0.4075], ["Ge", 0.0055, 0.2535, 0.3568], ["Ge", 0.2544, 0.0022, 0.3584], ["Ge", 0.9962, 0.7513, 0.3563], ["Ge", 0.2527, 0.4972, 0.3555], ["Ge", 0.5059, 0.2571, 0.3561], ["Ge", 0.7574, 0.0021, 0.3554], ["Ge", 0.5049, 0.7562, 0.3572], ["Ge", 0.7556, 0.5089, 0.3589], ["Ge", 0.125, 0.125, 0.3112], ["Ge", 0.375, 0.375, 0.3112], ["Ge", 0.125, 0.625, 0.3112], ["Ge", 0.375, 0.875, 0.3112], ["Ge", 0.625, 0.125, 0.3112], ["Ge", 0.875, 0.375, 0.3112], ["Ge", 0.625, 0.625, 0.3112], ["Ge", 0.875, 0.875, 0.3112], ["Ge", 0.0, 0.0, 0.2667], ["Ge", 0.25, 0.25, 0.2667], ["Ge", 0.0, 0.5, 0.2667], ["Ge", 0.25, 0.75, 0.2667], ["Ge", 0.5, 0.0, 0.2667], ["Ge", 0.75, 0.25, 0.2667], ["Ge", 0.5, 0.5, 0.2667], ["Ge", 0.75, 0.75, 0.2667], ["Ge", 0.125, 0.375, 0.2223], ["Ge", 0.375, 0.125, 0.2223], ["Ge", 0.125, 0.875, 0.2223], ["Ge", 0.375, 0.625, 0.2223], ["Ge", 0.625, 0.375, 0.2223], ["Ge", 0.875, 0.125, 0.2223], ["Ge", 0.625, 0.875, 0.2223], ["Ge", 0.875, 0.625, 0.2223], ["Ge", 0.0, 0.25, 0.1778], ["Ge", 0.25, 0.0, 0.1778], ["Ge", 0.0, 0.75, 0.1778], ["Ge", 0.25, 0.5, 0.1778], ["Ge", 0.5, 0.25, 0.1778], ["Ge", 0.75, 0.0, 0.1778], ["Ge", 0.5, 0.75, 0.1778], ["Ge", 0.75, 0.5, 0.1778], ["Ge", 0.125, 0.125, 0.1334], ["Ge", 0.375, 0.375, 0.1334], ["Ge", 0.125, 0.625, 0.1334], ["Ge", 0.375, 0.875, 0.1334], ["Ge", 0.625, 0.125, 0.1334], ["Ge", 0.875, 0.375, 0.1334], ["Ge", 0.625, 0.625, 0.1334], ["Ge", 0.875, 0.875, 0.1334], ["Ge", 0.0029, 0.999, 0.0838], ["Ge", 0.2494, 0.2521, 0.0873], ["Ge", 0.0015, 0.498, 0.0874], ["Ge", 0.2488, 0.7544, 0.0887], ["Ge", 0.4989, 0.0041, 0.0871], ["Ge", 0.7589, 0.2459, 0.0872], ["Ge", 0.5027, 0.4974, 0.0897], ["Ge", 0.7512, 0.7554, 0.0885], ["Ge", 0.1229, 0.3692, 0.041], ["Ge", 0.3799, 0.137, 0.0409], ["Ge", 0.1415, 0.8794, 0.0373], ["Ge", 0.3785, 0.6275, 0.0496], ["Ge", 0.6435, 0.3877, 0.0465], ["Ge", 0.8783, 0.1237, 0.0367], ["Ge", 0.641, 0.8938, 0.0447], ["Ge", 0.8901, 0.6427, 0.0453], ["Ge", 0.0332, 0.2222, 0.9908], ["Ge", 0.2572, 0.0215, 0.99], ["Ge", 0.0336, 0.7307, 0.9936], ["Ge", 0.2378, 0.5225, 0.0052], ["Ge", 0.5315, 0.2558, 0.0021], ["Ge", 0.7332, 0.0237, 0.9852], ["Ge", 0.5205, 0.7452, 0.0106], ["Ge", 0.7867, 0.5008, 0.0033], ["O", 0.3126, 0.2236, 0.6751], ["O", 0.2003, 0.9624, 0.7102], ["O", 0.7807, 0.7946, 0.5891], ["O", 0.5035, 0.4668, 0.8127], ["O", 0.9022, 0.3987, 0.992], ["Al", 0.3853, 0.8437, 0.9235], ["O", 0.544, 0.0527, 0.7976], ["O", 0.7126, 0.9918, 0.8677], ["O", 0.9745, 0.7622, 0.9448], ["O", 0.3239, 0.99, 0.9393], ["Ga", 0.5655, 0.9389, 0.6391], ["O", 0.9979, 0.4254, 0.6493], ["O", 0.8562, 0.2906, 0.4737], ["Ga", 0.4889, 0.3056, 0.5892], ["Al", 0.7632, 0.6266, 0.8334], ["O", 0.1346, 0.3663, 0.7187], ["O", 0.303, 0.1203, 0.7668], ["O", 0.3398, 0.2257, 0.5873], ["O", 0.6253, 0.6473, 0.9884], ["Al", 0.0386, 0.8482, 0.817], ["O", 0.2069, 0.888, 0.6377], ["Al", 0.8165, 0.0805, 0.6804], ["O", 0.4345, 0.4519, 0.5673], ["O", 0.9403, 0.1394, 0.8642], ["Al", 0.1353, 0.4734, 0.7581], ["Al", 0.2891, 0.4832, 0.5774], ["O", 0.5172, 0.3318, 0.9503], ["O", 0.8669, 0.91, 0.4613], ["O", 0.1032, 0.6631, 0.6436], ["Ga", 0.1888, 0.7564, 0.6058], ["Al", 0.3715, 0.1065, 0.9044], ["Ga", 0.6268, 0.0426, 0.7446], ["O", 0.6752, 0.8886, 0.7446], ["Al", 0.6989, 0.6816, 0.6194], ["Ga", 0.5607, 0.5035, 0.5333], ["O", 0.7745, 0.5202, 0.9464], ["Ga", 0.8711, 0.3766, 0.9338], ["O", 0.7503, 0.4232, 0.6336], ["O", 0.9695, 0.8584, 0.6427], ["O", 0.4533, 0.801, 0.5486], ["O", 0.7027, 0.5944, 0.5606], ["Al", 0.9965, 0.517, 0.8508], ["O", 0.6067, 0.5525, 0.7086], ["Ga", 0.048, 0.2499, 0.6935], ["Ga", 0.7746, 0.8488, 0.7851], ["Al", 0.7018, 0.0977, 0.5879], ["Al", 0.2565, 0.1413, 0.6253], ["O", 0.9161, 0.7049, 0.5151], ["Al", 0.9353, 0.6352, 0.7627], ["O", 0.3561, 0.6512, 0.8432], ["O", 0.6542, 0.0424, 0.6777], ["O", 0.6894, 0.7996, 0.5059], ["Al", 0.6134, 0.4435, 0.6627], ["O", 0.1118, 0.1301, 0.6541], ["Al", 0.2204, 0.6813, 0.8706], ["O", 0.6446, 0.1443, 0.4589], ["O", 0.0919, 0.9951, 0.4919], ["O", 0.9481, 0.9748, 0.5613], ["O", 0.3664, 0.0696, 0.8522], ["O", 0.6127, 0.9663, 0.5812], ["O", 0.7008, 0.7709, 0.8305], ["O", 0.1328, 0.6162, 0.9811], ["O", 0.4858, 0.3583, 0.6467], ["Al", 0.8983, 0.7629, 0.8989], ["O", 0.7096, 0.4951, 0.8496], ["O", 0.1855, 0.081, 0.5734], ["O", 0.7828, 0.6083, 0.7777], ["Ga", 0.8883, 0.2323, 0.5269], ["O", 0.5306, 0.1178, 0.906], ["Ga", 0.5829, 0.0929, 0.8516], ["Al", 0.3687, 0.3627, 0.9309], ["Ga", 0.3393, 0.3966, 0.6728], ["O", 0.8392, 0.631, 0.6413], ["O", 0.7667, 0.2571, 0.9323], ["Al", 0.5094, 0.6591, 0.6738], ["Al", 0.7862, 0.7201, 0.5404], ["O", 0.7734, 0.133, 0.7402], ["O", 0.6134, 0.1297, 0.9888], ["O", 0.5425, 0.6069, 0.8982], ["O", 0.9416, 0.6543, 0.7104], ["Al", 0.8772, 0.9161, 0.6023], ["O", 0.9478, 0.8793, 0.8643], ["Al", 0.9619, 0.7136, 0.6623], ["Al", 0.6478, 0.8485, 0.8769], ["O", 0.071, 0.5509, 0.573], ["O", 0.0511, 0.2454, 0.5301], ["O", 0.6068, 0.4842, 0.4744], ["Ga", 0.6226, 0.2507, 0.9138], ["Al", 0.0918, 0.973, 0.5471], ["Al", 0.7138, 0.5065, 0.7447], ["O", 0.5076, 0.9784, 0.4938], ["Ga", 0.5628, 0.1911, 0.6698], ["O", 0.7006, 0.3675, 0.7714], ["O", 0.3816, 0.5572, 0.6807], ["O", 0.4395, 0.598, 0.5032], ["O", 0.8112, 0.0432, 0.6251], ["Al", 0.3677, 0.2137, 0.7282], ["O", 0.3087, 0.227, 0.927], ["Al", 0.8651, 0.0159, 0.8541], ["Ga", 0.7585, 0.4331, 0.577], ["O", 0.0115, 0.521, 0.7923], ["Al", 0.564, 0.8924, 0.5336], ["O", 0.3152, 0.466, 0.9639], ["O", 0.2734, 0.1911, 0.4941], ["Al", 0.3022, 0.6489, 0.7143], ["Ga", 0.66, 0.6306, 0.933], ["Al", 0.3924, 0.4781, 0.7738], ["Al", 0.3527, 0.7043, 0.5299], ["Al", 0.3197, 0.7423, 0.7997], ["Ga", 0.0501, 0.4132, 0.5378], ["Al", 0.4588, 0.5451, 0.8607], ["O", 0.259, 0.7684, 0.9104], ["O", 0.2117, 0.3834, 0.5458], ["O", 0.846, 0.9946, 0.7991], ["O", 0.9305, 0.9925, 0.705], ["O", 0.5887, 0.1832, 0.6122], ["O", 0.6002, 0.7829, 0.6502], ["Al", 0.9349, 0.0525, 0.7578], ["Ga", 0.0716, 0.9726, 0.6698], ["Al", 0.388, 0.0228, 0.8021], ["O", 0.4334, 0.808, 0.9731], ["Al", 0.316, 0.9052, 0.6769], ["O", 0.2233, 0.7107, 0.4957], ["Al", 0.0991, 0.5143, 0.627], ["O", 0.0586, 0.5253, 0.4939], ["Ga", 0.0667, 0.6721, 0.5297], ["O", 0.5834, 0.5783, 0.6326], ["O", 0.4165, 0.9972, 0.6512], ["O", 0.2521, 0.4461, 0.7965], ["Al", 0.6416, 0.3845, 0.822], ["O", 0.8909, 0.3871, 0.5525], ["O", 0.0122, 0.2699, 0.9386], ["O", 0.8302, 0.4423, 0.7156], ["O", 0.1222, 0.8133, 0.5578], ["O", 0.2867, 0.6443, 0.5765], ["O", 0.6531, 0.3098, 0.6923], ["O", 0.1274, 0.0999, 0.9784], ["O", 0.5032, 0.1423, 0.7218], ["O", 0.3806, 0.6351, 0.7628], ["O", 0.1686, 0.608, 0.7338], ["O", 0.3798, 0.769, 0.6902], ["O", 0.1436, 0.2966, 0.8551], ["Al", 0.2297, 0.4163, 0.851], ["O", 0.3505, 0.8835, 0.7855], ["O", 0.0697, 0.9724, 0.7864], ["O", 0.9035, 0.641, 0.8615], ["Al", 0.7765, 0.2896, 0.7245], ["O", 0.6256, 0.3646, 0.5561], ["O", 0.7431, 0.7646, 0.9107], ["Al", 0.1682, 0.0508, 0.755], ["O", 0.6229, 0.2576, 0.8527], ["O", 0.9297, 0.776, 0.7861], ["Al", 0.866, 0.4846, 0.6642], ["O", 0.238, 0.4457, 0.6285], ["O", 0.1432, 0.5445, 0.8681], ["O", 0.1666, 0.7591, 0.8243], ["O", 0.3648, 0.4297, 0.8797], ["O", 0.0523, 0.153, 0.744], ["Al", 0.0199, 0.2565, 0.8819], ["O", 0.3812, 0.3876, 0.4604], ["O", 0.8849, 0.2283, 0.6855], ["O", 0.5028, 0.8654, 0.8887], ["O", 0.7669, 0.1515, 0.5449], ["O", 0.3901, 0.3689, 0.7335], ["Al", 0.2141, 0.2201, 0.5437], ["O", 0.9389, 0.3982, 0.8794]]}, "structure_after_r2scan": {"lattice_angstrom": [[11.361, 0.0, 0.0], [0.0, 11.361, 0.0], [0.0, 0.0, 31.943]], "sites_fractional": [["Ge", 0.9871, 0.9789, 0.4486], ["Ge", 0.2759, 0.2651, 0.4481], ["Ge", 0.04, 0.5412, 0.4379], ["Ge", 0.1927, 0.702, 0.439], ["Ge", 0.5247, 0.0298, 0.4452], ["Ge", 0.7389, 0.2296, 0.4398], ["Ge", 0.4471, 0.5142, 0.457], ["Ge", 0.7545, 0.7905, 0.454], ["Ge", 0.128, 0.3721, 0.4034], ["Ge", 0.3747, 0.127, 0.4018], ["Ge", 0.1183, 0.8719, 0.3998], ["Ge", 0.3669, 0.6293, 0.3992], ["Ge", 0.6294, 0.3719, 0.399], ["Ge", 0.8831, 0.1187, 0.3981], ["Ge", 0.6228, 0.8813, 0.4017], ["Ge", 0.8655, 0.6347, 0.4074], ["Ge", 0.0026, 0.2519, 0.3564], ["Ge", 0.2501, 0.9991, 0.3575], ["Ge", 0.9915, 0.7483, 0.3562], ["Ge", 0.249, 0.4946, 0.3558], ["Ge", 0.4985, 0.2503, 0.3561], ["Ge", 0.7513, 0.9976, 0.3554], ["Ge", 0.5014, 0.7528, 0.3571], ["Ge", 0.7516, 0.5054, 0.3581], ["Ge", 0.125, 0.125, 0.3112], ["Ge", 0.375, 0.375, 0.3112], ["Ge", 0.125, 0.625, 0.3112], ["Ge", 0.375, 0.875, 0.3112], ["Ge", 0.625, 0.125, 0.3112], ["Ge", 0.875, 0.375, 0.3112], ["Ge", 0.625, 0.625, 0.3112], ["Ge", 0.875, 0.875, 0.3112], ["Ge", 0.0, 0.0, 0.2667], ["Ge", 0.25, 0.25, 0.2667], ["Ge", 0.0, 0.5, 0.2667], ["Ge", 0.25, 0.75, 0.2667], ["Ge", 0.5, 0.0, 0.2667], ["Ge", 0.75, 0.25, 0.2667], ["Ge", 0.5, 0.5, 0.2667], ["Ge", 0.75, 0.75, 0.2667], ["Ge", 0.125, 0.375, 0.2223], ["Ge", 0.375, 0.125, 0.2223], ["Ge", 0.125, 0.875, 0.2223], ["Ge", 0.375, 0.625, 0.2223], ["Ge", 0.625, 0.375, 0.2223], ["Ge", 0.875, 0.125, 0.2223], ["Ge", 0.625, 0.875, 0.2223], ["Ge", 0.875, 0.625, 0.2223], ["Ge", 0.0, 0.25, 0.1778], ["Ge", 0.25, 0.0, 0.1778], ["Ge", 0.0, 0.75, 0.1778], ["Ge", 0.25, 0.5, 0.1778], ["Ge", 0.5, 0.25, 0.1778], ["Ge", 0.75, 0.0, 0.1778], ["Ge", 0.5, 0.75, 0.1778], ["Ge", 0.75, 0.5, 0.1778], ["Ge", 0.125, 0.125, 0.1334], ["Ge", 0.375, 0.375, 0.1334], ["Ge", 0.125, 0.625, 0.1334], ["Ge", 0.375, 0.875, 0.1334], ["Ge", 0.625, 0.125, 0.1334], ["Ge", 0.875, 0.375, 0.1334], ["Ge", 0.625, 0.625, 0.1334], ["Ge", 0.875, 0.875, 0.1334], ["Ge", 0.0027, 0.996, 0.0848], ["Ge", 0.2475, 0.2513, 0.0877], ["Ge", 0.9975, 0.4987, 0.0879], ["Ge", 0.2448, 0.756, 0.0891], ["Ge", 0.4924, 0.0082, 0.0881], ["Ge", 0.7507, 0.2515, 0.0882], ["Ge", 0.4996, 0.4986, 0.0903], ["Ge", 0.7512, 0.7525, 0.0894], ["Ge", 0.1187, 0.369, 0.0426], ["Ge", 0.3693, 0.132, 0.0394], ["Ge", 0.1309, 0.8725, 0.0361], ["Ge", 0.3664, 0.6211, 0.0507], ["Ge", 0.6326, 0.3864, 0.0449], ["Ge", 0.8861, 0.136, 0.0411], ["Ge", 0.6172, 0.8721, 0.0475], ["Ge", 0.8809, 0.6361, 0.0444], ["Ge", 0.024, 0.233, 0.9909], ["Ge", 0.2388, 0.0181, 0.9909], ["Ge", 0.0204, 0.7224, 0.9932], ["Ge", 0.228, 0.5185, 0.0057], ["Ge", 0.5187, 0.2531, 0.0023], ["Ge", 0.7141, 0.0361, 0.0138], ["Ge", 0.4984, 0.7326, 0.0087], ["Ge", 0.7774, 0.4938, 0.003], ["O", 0.274, 0.2122, 0.6748], ["O", 0.1718, 0.949, 0.7104], ["O", 0.7553, 0.7777, 0.5897], ["O", 0.473, 0.4522, 0.8124], ["O", 0.8907, 0.3906, 0.9904], ["Al", 0.3584, 0.8335, 0.9236], ["O", 0.5167, 0.0394, 0.7965], ["O", 0.6816, 0.9782, 0.8676], ["O", 0.9511, 0.7465, 0.9453], ["O", 0.297, 0.9811, 0.9389], ["Ga", 0.5396, 0.9222, 0.6387], ["O", 0.9685, 0.4075, 0.647], ["O", 0.8445, 0.2722, 0.4753], ["Ga", 0.4586, 0.2941, 0.5895], ["Al", 0.7348, 0.6115, 0.8335], ["O", 0.0951, 0.3508, 0.7205], ["O", 0.2711, 0.1071, 0.7677], ["O", 0.3067, 0.2201, 0.588], ["O", 0.6071, 0.6384, 0.9881], ["Al", 0.0087, 0.8341, 0.8189], ["O", 0.1763, 0.8755, 0.6379], ["Al", 0.786, 0.0655, 0.6808], ["O", 0.4102, 0.4492, 0.5741], ["O", 0.9118, 0.1244, 0.8654], ["Al", 0.1046, 0.4587, 0.7587], ["Al", 0.2629, 0.4791, 0.5778], ["O", 0.5021, 0.3208, 0.9504], ["O", 0.8543, 0.9059, 0.4621], ["O", 0.0699, 0.65, 0.6443], ["Ga", 0.1527, 0.7447, 0.6062], ["Al", 0.3528, 0.0983, 0.9066], ["Ga", 0.5959, 0.0278, 0.7436], ["O", 0.6452, 0.8737, 0.7451], ["Al", 0.6709, 0.6628, 0.6192], ["Ga", 0.5282, 0.4992, 0.5366], ["O", 0.7572, 0.5111, 0.9461], ["Ga", 0.8502, 0.3669, 0.9327], ["O", 0.7157, 0.3995, 0.6314], ["O", 0.9394, 0.8442, 0.6419], ["O", 0.4358, 0.7833, 0.5458], ["O", 0.6722, 0.582, 0.5629], ["Al", 0.9695, 0.5054, 0.8508], ["O", 0.5749, 0.5363, 0.7096], ["Ga", 0.016, 0.2327, 0.6945], ["Ga", 0.7439, 0.8344, 0.7856], ["Al", 0.6726, 0.0864, 0.589], ["Al", 0.2174, 0.1359, 0.6247], ["O", 0.885, 0.6939, 0.5139], ["Al", 0.9063, 0.6254, 0.7636], ["O", 0.3283, 0.6383, 0.8446], ["O", 0.6244, 0.0275, 0.6785], ["O", 0.6689, 0.7916, 0.5054], ["Al", 0.5824, 0.4264, 0.6633], ["O", 0.0769, 0.1156, 0.6541], ["Al", 0.1932, 0.6668, 0.8725], ["O", 0.635, 0.1317, 0.4608], ["O", 0.0708, 0.9944, 0.4932], ["O", 0.9182, 0.9684, 0.5615], ["O", 0.3594, 0.0676, 0.8528], ["O", 0.5885, 0.9529, 0.5804], ["O", 0.6699, 0.7547, 0.831], ["O", 0.1192, 0.6073, 0.9815], ["O", 0.4548, 0.3402, 0.6481], ["Al", 0.8705, 0.749, 0.8998], ["O", 0.6768, 0.4816, 0.8501], ["O", 0.1564, 0.074, 0.5738], ["O", 0.7547, 0.5924, 0.7781], ["Ga", 0.8697, 0.2237, 0.5297], ["O", 0.511, 0.1045, 0.9098], ["Ga", 0.5459, 0.0775, 0.8524], ["Al", 0.3524, 0.354, 0.9316], ["Ga", 0.3087, 0.3848, 0.672], ["O", 0.8094, 0.6101, 0.6428], ["O", 0.7454, 0.2489, 0.934], ["Al", 0.4815, 0.6442, 0.6741], ["Al", 0.756, 0.7045, 0.5406], ["O", 0.7432, 0.118, 0.7406], ["O", 0.6055, 0.123, 0.991], ["O", 0.5133, 0.5902, 0.9003], ["O", 0.9127, 0.6633, 0.7132], ["Al", 0.8479, 0.9028, 0.6017], ["O", 0.918, 0.8668, 0.8659], ["Al", 0.9281, 0.7, 0.6628], ["Al", 0.6187, 0.8347, 0.8767], ["O", 0.0407, 0.5452, 0.5728], ["O", 0.0304, 0.2414, 0.5326], ["O", 0.5867, 0.5048, 0.4803], ["Ga", 0.6051, 0.2363, 0.9128], ["Al", 0.0626, 0.9664, 0.5477], ["Al", 0.6861, 0.493, 0.7441], ["O", 0.488, 0.9699, 0.4929], ["Ga", 0.5304, 0.1761, 0.6699], ["O", 0.6748, 0.3541, 0.7716], ["O", 0.3529, 0.5437, 0.6812], ["O", 0.389, 0.5722, 0.5059], ["O", 0.7798, 0.027, 0.6258], ["Al", 0.3325, 0.2001, 0.7276], ["O", 0.291, 0.2179, 0.9302], ["Al", 0.8342, 0.0025, 0.8543], ["Ga", 0.7258, 0.4089, 0.5745], ["O", 0.9824, 0.5098, 0.793], ["Al", 0.5432, 0.8802, 0.5318], ["O", 0.3079, 0.4605, 0.9652], ["O", 0.2568, 0.191, 0.4945], ["Al", 0.2726, 0.6354, 0.7146], ["Ga", 0.6367, 0.6147, 0.9325], ["Al", 0.3609, 0.4644, 0.7737], ["Al", 0.3234, 0.6963, 0.5301], ["Al", 0.2893, 0.7289, 0.8012], ["Ga", 0.0267, 0.4097, 0.5368], ["Al", 0.4328, 0.532, 0.8608], ["O", 0.2329, 0.7547, 0.9124], ["O", 0.1902, 0.3821, 0.5442], ["O", 0.8167, 0.98, 0.7996], ["O", 0.8995, 0.9767, 0.7051], ["O", 0.5558, 0.1685, 0.6123], ["O", 0.5732, 0.7662, 0.6499], ["Al", 0.9033, 0.0361, 0.7577], ["Ga", 0.0413, 0.9567, 0.6701], ["Al", 0.3612, 0.013, 0.8018], ["O", 0.4152, 0.8077, 0.9731], ["Al", 0.2875, 0.8913, 0.6764], ["O", 0.1992, 0.7164, 0.4953], ["Al", 0.0671, 0.5026, 0.6264], ["O", 0.0399, 0.5233, 0.4934], ["Ga", 0.0369, 0.6663, 0.5288], ["O", 0.5558, 0.5611, 0.634], ["O", 0.3923, 0.9784, 0.6514], ["O", 0.2216, 0.4334, 0.7974], ["Al", 0.6114, 0.3702, 0.8216], ["O", 0.8649, 0.3838, 0.5509], ["O", 0.9935, 0.26, 0.9377], ["O", 0.7995, 0.4295, 0.7135], ["O", 0.088, 0.8051, 0.5582], ["O", 0.2568, 0.6402, 0.5772], ["O", 0.6228, 0.2933, 0.6929], ["O", 0.1086, 0.0998, 0.9839], ["O", 0.4673, 0.1275, 0.7211], ["O", 0.3482, 0.6225, 0.7639], ["O", 0.1395, 0.5899, 0.7331], ["O", 0.3503, 0.7554, 0.6909], ["O", 0.122, 0.278, 0.8562], ["Al", 0.2031, 0.4012, 0.8518], ["O", 0.317, 0.8728, 0.7893], ["O", 0.0406, 0.9551, 0.7873], ["O", 0.8735, 0.6256, 0.8631], ["Al", 0.7464, 0.2749, 0.7248], ["O", 0.589, 0.3506, 0.5536], ["O", 0.7151, 0.7532, 0.9113], ["Al", 0.1379, 0.0333, 0.7557], ["O", 0.593, 0.243, 0.8527], ["O", 0.8974, 0.7606, 0.7902], ["Al", 0.8331, 0.4585, 0.6607], ["O", 0.2072, 0.4373, 0.6282], ["O", 0.1158, 0.5293, 0.8695], ["O", 0.1364, 0.744, 0.8267], ["O", 0.3386, 0.4166, 0.8802], ["O", 0.0215, 0.1351, 0.7446], ["Al", 0.9946, 0.2414, 0.8811], ["O", 0.3933, 0.3683, 0.4545], ["O", 0.8536, 0.2138, 0.6856], ["O", 0.4732, 0.8535, 0.8878], ["O", 0.7435, 0.1598, 0.5512], ["O", 0.3545, 0.355, 0.7336], ["Al", 0.1909, 0.2162, 0.5434], ["O", 0.9136, 0.3831, 0.8778]]}, "definitions": "The barrier for holes is the channel's valence edge less the insulator's, and that for electrons is the insulator's conduction edge less the channel's. By our own rule, the glass's valence edge passes over one filled level for every 20 anions, which in oxides usually puts it 0.2 to 0.7 eV under the highest, and with nitrogen can put it further. Its conduction edge passes over up to as many empty levels that are spread over fewer than ten atoms.", "run_times": ["r²SCAN and HSE06 on the channel's crystal in our DFT code (8 atoms): 44 s on 16 vCPUs (Intel Xeon).", "melt, quench and vibrations of the glass with PET-MAD, 6 runs (125 atoms): 1,809 to 3,033 s each on 4 vCPUs (AMD EPYC, Intel Xeon).", "r²SCAN relaxation of the glass in our DFT code, 6 runs (125 atoms): 130 to 569 s each on 16 vCPUs (AMD EPYC).", "levels of the glass in our DFT code, once with HSE06 and twice with dielectric-dependent PBE0, 6 runs (125 atoms): 205 to 572 s each on 16 vCPUs (AMD EPYC, Intel Xeon).", "melt and quench of the insulator on the channel with PET-MAD, 10 runs (254 atoms): 967 to 1,960 s each on 16 vCPUs (AMD EPYC, Intel Xeon).", "r²SCAN relaxation of the stack in our DFT code, 10 runs (254 atoms): 199 to 619 s each on 16 vCPUs (AMD EPYC, Intel Xeon)."]}